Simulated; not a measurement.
{"material": "amorphous SiO₂/largely crystalline HfO₂ with an oxide layer of 75% Nd and 25% Dy", "family": "dipole layers between amorphous silica and largely crystalline hafnia", "design": {"dopant": "Dy", "codopant": "Nd", "share": 75}, "added_cations_1e14_per_cm2": {"Dy": 1.81, "Nd": 5.44}, "method": "Learned potentials made this structure. NEP89 quenched the two films, and PET-MAD relaxed them, and then, with every mass set to 25 u, melted the middle of the stack at 5000 K, held it at 3200 K for 4.5 ps, cooled it to 1400 K in 9 ps and then to 100 K, and relaxed it. r²SCAN in our DFT code at 500 eV (PAW, Γ point, dipole correction) then relaxed it for up to 12 steps, towards 0.12 eV/Å. Atoms tagged 0 stayed where the potentials put them, and those tagged 2 moved as one body. The undoped stacks' and crystalline oxides' values were calculated beforehand in our DFT code, with the same PAW files. A threshold shift is the vacuum step of a blank, which is the same stack with a layer of HfO₂, less this stack's. The learned potential is poor for open 4f shells, so it melted Y in place of Dy, and only the DFT relaxation tells the two apart. There Dy is trivalent, with its 4f electrons held in the core, so their levels are left out of the gap. The learned potential is poor for open 4f shells, so it melted La in place of Nd, and only the DFT relaxation tells the two apart. There Nd is trivalent, with its 4f electrons held in the core, so their levels are left out of the gap.", "check_against_measurements": "This method missed its check: for six elements, differences between mean shifts were 0.32 V off, where 0.25 was allowed and predicting no change gives 0.44. That supports a large change's direction, and not its size. The other quantities are unchecked. Measured with Dy alone, in other stacks: about −0.25 V from a 1 nm cap, of which an unknown share reached the interface (Van Elshocht et al., Journal of Vacuum Science and Technology B 27, 209, 2009). No measured shift was compared for Nd.", "limits": "There is no silicon channel, gate metal or fixed charge, and the layer was put at the interface by hand. The potentials have no explicit long-range electrostatics. PET-MAD's energies favour large dipoles more than r²SCAN's do, so it probably exaggerates differences between layers. The slab's free faces can set its gap. The melt's height is fixed by an assumed volume for each oxide, which the added thickness mostly repeats.", "note": "This is one small glass. Its step scatters from glass to glass by 0.6 to 1.2 V, depending on the layer, so only the mean of many is a prediction. A state's shares are as our DFT code divides it among the atoms, and another division would give other shares.", "caution": "Some of these results are doubtful; see the notes after them.", "zero_of_the_shifts": "The blank only adds HfO₂ to HfO₂, which should shift nothing, yet its vacuum step lies 0.26 ± 0.05 V from that of the stack with no layer, for an unknown cause. So the zero of these shifts is unsure by about that much, and those from the blank were mostly more negative than the measured ones.", "threshold_shift_of_all_cells_V": {"mean": -0.584, "standard_error": 0.072, "cells": 128, "mean_from_the_stack_with_no_layer": -0.319}, "r2SCAN": {"vacuum_step_hafnia_less_silica_eV": -1.36, "slab_gap_eV": 4.072, "highest_filled_state_shares": {"O": 0.94, "Si": 0.0, "Hf": 0.03, "Nd": 0.02, "Dy": 0.01}, "lowest_empty_state_shares": {"O": 0.4, "Si": 0.0, "Hf": 0.6, "Nd": 0.0, "Dy": 0.0}, "threshold_shift_V": 0.07, "largest_force_left_eV_per_angstrom": 0.054, "dopants": {"Dy": {"effective_coordination_number": 5.71, "oxygen_bond_angstrom": 2.255, "share_of_its_oxygens_on_Si": 0.17, "share_of_its_oxygens_on_Hf": 0.75}, "Nd": {"effective_coordination_number": 5.41, "oxygen_bond_angstrom": 2.362, "share_of_its_oxygens_on_Si": 0.46, "share_of_its_oxygens_on_Hf": 0.46}}, "Si_O_Si_bridges": 43, "oxygens_on_one_Si": 10, "O_O_bonds": 0}, "structure_from_the_learned_potentials": {"cell_angstrom": [10.5, 10.5, 30.0], "elements": "O Si O Si O O O Si Si Si Si O O O O O O O Si O O O O O O O O Si Si O O O Si Si Si Si O O O O O Si O Si Si O O Si O O O Si Si Si O O Si O O O O O O O O O O Si Si O O Si O O O Hf Hf O O O O Hf Hf O O Hf O O O Hf Hf O Hf O O O O O O Hf Hf Hf O Hf Hf O O O O O O O O O Hf Hf Hf O O O O Hf Hf O O O Hf O O Hf O Hf Hf O Hf O O O O Hf O O O O O O Nd Nd O Nd O Nd Nd O O Dy O O O Dy O O O Nd", "tags": "00011100100010000111001100100010110000110000111000011111110011111011111012211122112222122111112111222211121111111112222122222211112121212212222211111111111111111111", "positions_angstrom": [[5.39, 8.342, 6.111], [2.246, 3.444, 6.195], [2.34, 6.485, 8.179], [3.709, 8.335, 11.435], [8.85, 4.579, 10.948], [6.066, 0.435, 12.74], [1.194, 2.421, 5.477], [0.856, 8.887, 6.694], [7.317, 4.354, 10.332], [4.861, 2.137, 6.81], [2.404, 6.354, 6.55], [0.125, 1.775, 7.802], [9.523, 8.956, 10.748], [1.341, 10.381, 6.256], [5.27, 7.155, 8.427], [6.27, 3.005, 6.822], [5.158, 4.375, 8.67], [3.499, 3.553, 10.478], [2.602, 2.358, 11.203], [5.951, 6.772, 13.613], [3.773, 2.955, 5.903], [7.704, 4.504, 8.705], [8.323, 9.66, 12.994], [3.484, 5.78, 14.648], [3.962, 6.274, 6.181], [1.108, 8.76, 8.291], [2.493, 8.071, 10.395], [6.443, 4.4, 7.674], [5.823, 9.786, 6.725], [7.312, 9.922, 6.136], [7.408, 10.426, 10.582], [1.628, 7.661, 5.955], [4.377, 6.934, 14.031], [4.478, 0.589, 12.697], [0.986, 2.712, 8.783], [5.941, 8.342, 9.282], [6.418, 5.698, 6.682], [5.719, 9.681, 8.354], [3.617, 9.672, 12.41], [0.155, 8.42, 13.143], [4.353, 1.982, 8.361], [0.433, 1.247, 6.299], [5.031, 0.62, 6.251], [8.786, 10.09, 6.689], [9.28, 8.474, 12.317], [5.136, 8.435, 10.685], [3.586, 7.187, 12.564], [1.553, 7.498, 9.193], [9.752, 8.802, 6.426], [9.444, 0.815, 5.837], [1.853, 4.984, 5.86], [7.389, 3.745, 15.187], [10.386, 5.132, 10.454], [7.15, 6.008, 12.829], [3.968, 1.081, 14.157], [7.985, 4.38, 16.589], [7.575, 0.403, 12.134], [3.941, 1.412, 11.43], [0.121, 3.906, 9.43], [8.699, 10.322, 8.304], [7.534, 8.134, 9.392], [6.618, 5.453, 11.364], [8.406, 2.519, 14.849], [0.29, 6.574, 9.764], [1.639, 1.833, 9.976], [2.088, 3.343, 7.794], [0.616, 5.081, 11.873], [8.39, 9.503, 9.692], [4.776, 3.097, 9.566], [6.267, 3.044, 10.385], [8.445, 1.708, 12.168], [5.295, 6.881, 6.825], [3.644, 7.529, 20.735], [7.851, 0.555, 24.518], [7.523, 9.305, 22.705], [4.693, 5.715, 20.338], [7.344, 0.721, 18.628], [0.78, 6.064, 18.818], [10.292, 0.56, 24.468], [4.994, 9.311, 22.509], [6.373, 9.25, 18.773], [4.536, 1.904, 16.109], [1.161, 4.055, 22.994], [2.6, 4.054, 24.52], [5.042, 7.56, 24.467], [8.997, 5.805, 24.094], [8.884, 0.377, 20.052], [7.851, 4.055, 24.523], [2.274, 2.305, 22.706], [10.012, 2.257, 20.352], [7.431, 7.385, 18.964], [8.647, 2.485, 18.69], [7.423, 4.081, 19.178], [3.311, 2.677, 17.523], [2.601, 0.554, 24.52], [6.124, 2.432, 18.856], [0.826, 0.572, 20.892], [0.912, 7.528, 20.925], [7.523, 2.306, 22.707], [3.746, 5.804, 24.095], [3.746, 9.304, 24.094], [6.411, 4.056, 22.995], [0.838, 2.304, 18.866], [10.04, 5.78, 20.405], [10.182, 9.371, 20.427], [2.273, 9.305, 22.706], [3.336, 0.063, 16.426], [6.174, 7.564, 20.793], [8.404, 7.068, 12.56], [0.901, 4.148, 20.676], [3.689, 8.863, 18.596], [6.152, 4.094, 20.862], [8.614, 0.274, 17.21], [10.36, 4.708, 14.747], [4.871, 2.249, 20.434], [1.16, 0.555, 22.995], [8.997, 2.306, 24.096], [10.292, 4.06, 24.464], [10.246, 2.312, 22.51], [8.843, 4.021, 20.67], [7.852, 7.555, 24.519], [1.161, 7.555, 22.992], [8.996, 9.305, 24.094], [2.601, 7.554, 24.518], [10.245, 9.314, 22.508], [10.245, 5.814, 22.509], [4.926, 9.257, 20.364], [6.123, 5.779, 18.868], [8.929, 7.742, 20.254], [2.017, 4.135, 18.707], [2.273, 5.804, 22.705], [2.209, 7.513, 19.307], [6.411, 7.555, 22.994], [3.29, 5.845, 18.781], [6.41, 0.554, 22.993], [0.352, 7.537, 15.77], [7.524, 5.804, 22.708], [10.292, 7.56, 24.465], [3.773, 0.583, 20.138], [3.746, 2.304, 24.096], [4.996, 2.311, 22.511], [5.041, 4.059, 24.467], [5.042, 0.557, 24.466], [4.995, 5.814, 22.51], [5.855, 0.665, 16.92], [0.877, 9.08, 18.828], [1.283, 6.178, 13.891], [2.218, 0.494, 18.454], [8.097, 7.709, 17.105], [9.247, 9.213, 15.642], [0.8, 4.196, 17.151], [9.929, 2.35, 16.604], [9.931, 3.186, 12.978], [1.715, 2.484, 12.512], [0.476, 0.392, 15.579], [9.847, 5.841, 16.777], [6.2, 0.513, 20.818], [8.698, 5.676, 18.814], [7.566, 4.768, 13.831], [4.962, 9.17, 16.848], [3.649, 3.828, 20.222], [4.243, 8.286, 14.959], [5.853, 3.242, 15.411], [2.144, 9.861, 14.553]]}, "structure_after_r2SCAN": {"cell_angstrom": [10.5, 10.5, 30.0], "elements": "O Si O Si O O O Si Si Si Si O O O O O O O Si O O O O O O O O Si Si O O O Si Si Si Si O O O O O Si O Si Si O O Si O O O Si Si Si O O Si O O O O O O O O O O Si Si O O Si O O O Hf Hf O O O O Hf Hf O O Hf O O O Hf Hf O Hf O O O O O O Hf Hf Hf O Hf Hf O O O O O O O O O Hf Hf Hf O O O O Hf Hf O O O Hf O O Hf O Hf Hf O Hf O O O O Hf O O O O O O Nd Nd O Nd O Nd Nd O O Dy O O O Dy O O O Nd", "tags": "00011100100010000111001100100010110000110000111000011111110011111011111012211122112222122111112111222211121111111112222122222211112121212212222211111111111111111111", "positions_angstrom": [[5.39, 8.342, 6.111], [2.246, 3.444, 6.195], [2.34, 6.485, 8.179], [3.735, 8.29, 11.395], [8.867, 4.567, 10.931], [6.111, 0.411, 12.688], [1.194, 2.421, 5.477], [0.856, 8.887, 6.694], [7.33, 4.312, 10.316], [4.861, 2.137, 6.81], [2.404, 6.354, 6.55], [0.125, 1.775, 7.802], [9.555, 8.919, 10.692], [1.341, 10.381, 6.256], [5.27, 7.155, 8.427], [6.27, 3.005, 6.822], [5.158, 4.375, 8.67], [3.519, 3.55, 10.475], [2.622, 2.349, 11.174], [6.016, 6.665, 13.57], [3.773, 2.955, 5.903], [7.704, 4.504, 8.705], [8.4, 9.638, 12.953], [3.562, 5.516, 14.427], [3.962, 6.274, 6.181], [1.108, 8.76, 8.291], [2.497, 8.076, 10.38], [6.443, 4.4, 7.674], [5.823, 9.786, 6.725], [7.312, 9.922, 6.136], [7.411, 10.352, 10.568], [1.628, 7.661, 5.955], [4.424, 6.722, 13.901], [4.522, 0.557, 12.603], [0.986, 2.712, 8.783], [5.941, 8.342, 9.282], [6.418, 5.698, 6.682], [5.719, 9.681, 8.354], [3.655, 9.626, 12.359], [0.185, 8.323, 13.076], [4.353, 1.982, 8.361], [0.433, 1.247, 6.299], [5.031, 0.62, 6.251], [8.786, 10.09, 6.689], [9.312, 8.429, 12.248], [5.174, 8.41, 10.692], [3.625, 7.09, 12.462], [1.553, 7.498, 9.193], [9.752, 8.802, 6.426], [9.444, 0.815, 5.837], [1.853, 4.984, 5.86], [7.58, 3.579, 15.032], [10.38, 5.157, 10.4], [7.222, 5.931, 12.772], [3.999, 1.04, 14.049], [8.147, 4.136, 16.471], [7.635, 0.387, 12.091], [3.948, 1.365, 11.345], [0.121, 3.906, 9.43], [8.699, 10.322, 8.304], [7.537, 8.109, 9.346], [6.627, 5.411, 11.327], [8.657, 2.426, 14.634], [0.256, 6.596, 9.708], [1.652, 1.825, 9.955], [2.088, 3.343, 7.794], [0.675, 5.094, 11.768], [8.401, 9.467, 9.662], [4.788, 3.087, 9.559], [6.28, 3.008, 10.36], [8.498, 1.69, 12.036], [5.295, 6.881, 6.825], [3.923, 7.228, 20.351], [8.166, 0.261, 24.111], [7.838, 9.011, 22.298], [4.96, 5.42, 19.951], [7.561, 0.452, 18.306], [1.023, 5.799, 18.42], [10.607, 0.266, 24.06], [5.31, 9.018, 22.102], [6.629, 8.958, 18.413], [4.776, 1.693, 15.942], [1.476, 3.761, 22.587], [2.915, 3.76, 24.113], [5.356, 7.266, 24.06], [9.312, 5.511, 23.687], [9.169, 0.082, 19.706], [8.166, 3.761, 24.116], [2.589, 2.011, 22.299], [10.246, 1.946, 19.982], [7.698, 7.11, 18.611], [8.859, 2.165, 18.355], [7.686, 3.82, 18.73], [3.551, 2.415, 17.362], [2.916, 0.26, 24.113], [6.326, 2.188, 18.414], [1.141, 0.266, 20.489], [1.212, 7.236, 20.526], [7.838, 2.013, 22.3], [4.061, 5.51, 23.688], [4.061, 9.01, 23.687], [6.726, 3.763, 22.588], [1.037, 1.98, 18.482], [10.318, 5.492, 20.026], [10.462, 9.078, 20.037], [2.588, 9.011, 22.298], [3.62, -0.146, 16.251], [6.466, 7.286, 20.415], [8.422, 7.041, 12.496], [1.193, 3.865, 20.282], [3.95, 8.594, 18.264], [6.443, 3.802, 20.449], [8.83, -0.012, 16.904], [10.438, 4.708, 14.513], [5.126, 2.002, 20.032], [1.475, 0.261, 22.588], [9.312, 2.012, 23.688], [10.607, 3.766, 24.057], [10.561, 2.018, 22.103], [9.137, 3.732, 20.256], [8.167, 7.261, 24.112], [1.476, 7.261, 22.585], [9.311, 9.011, 23.687], [2.916, 7.26, 24.111], [10.56, 9.02, 22.101], [10.56, 5.52, 22.102], [5.19, 8.966, 19.99], [6.365, 5.531, 18.473], [9.209, 7.475, 19.887], [2.254, 3.836, 18.344], [2.588, 5.51, 22.298], [2.485, 7.22, 18.908], [6.726, 7.261, 22.587], [3.536, 5.535, 18.406], [6.725, 0.261, 22.586], [0.735, 7.379, 15.578], [7.839, 5.51, 22.301], [10.607, 7.266, 24.058], [4.062, 0.3, 19.798], [4.061, 2.01, 23.689], [5.311, 2.017, 22.104], [5.356, 3.765, 24.06], [5.357, 0.263, 24.059], [5.31, 5.52, 22.103], [6.136, 0.393, 16.58], [1.153, 8.802, 18.438], [1.417, 6.116, 13.707], [2.451, 0.214, 18.217], [8.392, 7.439, 16.75], [9.549, 8.959, 15.421], [1.019, 3.878, 16.803], [10.14, 2.027, 16.376], [10.009, 3.204, 12.802], [1.731, 2.49, 12.474], [0.722, 0.163, 15.518], [10.124, 5.625, 16.506], [6.506, 0.256, 20.394], [8.946, 5.436, 18.496], [7.684, 4.682, 13.734], [5.238, 8.931, 16.56], [3.912, 3.576, 19.923], [4.222, 8.055, 14.827], [6.064, 3.032, 15.209], [2.379, 9.652, 14.498]]}, "notes_on_the_results": {"known_limit": "Where our DFT code holds a lanthanide's 4f shell in the core, it uses pslibrary's PAW files with an added f projector. That projector was set by agreement with VASP, so a repeat in VASP isn't wholly independent. "}, "run_times": ["melt and quench of 2 cells with the learned potential PET-MAD, 64 runs (164 atoms): 2,217 to 6,336 s each on 4 vCPUs (AMD EPYC, Intel Xeon).", "r²SCAN relaxation in our DFT code, 128 runs (164 atoms): 153 to 1,060 s each on 16 vCPUs (AMD EPYC, Intel Xeon).", "HSE06 single point in our DFT code, 4 runs (164 atoms): 430 to 1,171 s each on 16 vCPUs (AMD EPYC, Intel Xeon)."]}